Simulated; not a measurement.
{"formula": "Mn", "space_group": "C2/m", "property": "electric field gradients and quadrupole couplings", "method": {"name": "r²SCAN", "program": "dft", "known_error": "In our tests on 74 crystals, none a known magnet or with a U, 83 quadrupole couplings lay typically 10% from the measured ones, but small ones can be far off, and in four salts with nearly degenerate d orbitals Fe's Mössbauer splittings were mostly 1.6 to 3 times too large."}, "notes": ["The gradients are for atoms at rest. Vzz is the tensor's principal value of largest size. A coupling is the size of eQVzz/h, for the isotope's tabulated quadrupole moment Q (Stone, IAEA, INDC(NDS)-0833, 2021). A site's number counts its element's sites in the structure's order.", "The gradients are those of the magnetic state, whose order, uneven filling of the orbitals or slight distortion can give a site a gradient or an asymmetry that the structure's symmetry forbids. Where it makes a site's atoms differ, the largest is given. An NQR line leaves out the hyperfine field of that order, which would split it.", "The remaining notes are on the crystal's structure and ground state.", "r²SCAN can give a metal moments that are too large, or that the real one lacks, and can choose the wrong order.", "r²SCAN's large moments on Mn made several metals' volumes over 5% too large in our tests."], "values": {"sites": {"Mn1": {"Vzz_1e21_V_per_m2": -1.5, "asymmetry": 0.07, "Vzz_axis": "at 55° to its shortest bond (to Mn)", "isotope": "55Mn", "quadrupole_coupling_size_MHz": 12.0, "highest_NQR_line_MHz": 3.59}, "Mn2": {"Vzz_1e21_V_per_m2": 0.47, "asymmetry": 0.3, "Vzz_axis": "along b (towards a neighbouring Mn)", "isotope": "55Mn", "quadrupole_coupling_size_MHz": 3.74, "highest_NQR_line_MHz": 1.1}}}, "structure": {"cell": {"a": 4.599, "b": 2.877, "c": 6.891, "beta": 104.79}, "sites": [["Mn", "2a", 0, 0, 0], ["Mn", "4i", 0.2631, 0, 0.6663]], "relaxed_in": "r²SCAN", "starting_structure": "a calculated one from the Alexandria database"}, "ground_state": {"method": "r²SCAN", "program": "dft", "energy_above_hull_meV_per_atom": 8, "magnetic_order": "antiferromagnetic"}, "notes_on_the_results": {"notes": ["By Löwdin's projections, Mn1's d orbitals hold 5.59 electrons, and dxy + dx²−y² − (dxz + dyz)/2 − dz² is −0.05, with z along the axis of Vzz; Mn2's d orbitals hold 5.58 electrons, and dxy + dx²−y² − (dxz + dyz)/2 − dz² is 0.00, with z along the axis of Vzz. These counts move charge from anions to cations, so they compare only between sites with like neighbours, and to about 0.03 electron. A positive imbalance makes Vzz more positive, but uneven p orbitals, which aren't counted, often outweigh it.", "The remaining notes are on the crystal's structure and ground state.", "The crystal's relaxation began in space group R-3m with 3 atoms in the primitive cell, and didn't keep that symmetry.", "Another structure of this formula, in space group Im-3m, lies 8 meV per atom below the crystal."]}, "run_times": {"this_property": ["r²SCAN single point with electric field gradients, 2 runs (6 atoms, spin-polarised): 30 s (2,100 k-points) and 63 s (4,446 k-points) on 16 vCPUs (AMD EPYC).", "r²SCAN single point (6 atoms, 968 k-points, spin-polarised): 22 s on 16 vCPUs (AMD EPYC).", "Together these used 31 vCPU-minutes."]}}